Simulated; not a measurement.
{"formula": "TaPdAu4", "space_group": "C2/m", "property": "optical response and colour of a metal", "method": {"name": "r²SCAN", "program": "dft", "known_error": "In our tests on 21 metals, its reflectance near 633 nm missed the measured one by 4 percentage points in the median, but by 19 to 28 in copper, TiN and AuAl₂, and in an earlier test by 38 in VN."}, "notes": ["The spectrum is that of independent particles, without local fields or spin–orbit coupling. The free electrons' damping isn't calculated, but taken as 0.1 eV. The transitions between bands are smeared by 0.1 eV, and their lifetimes, which would smooth peaks and dips, are left out.", "A reflectance is a flat surface's at normal incidence, and the colour is that of its mirror reflection in daylight. They and ε are means over polarisations. The film is free-standing and has that mean ε, and the sunlight is AM1.5G. The sphere is far smaller than the wavelength, and a value for a range is a mean over photon energy. The dip is the lowest clear local minimum from 390 to 750 nm, and its place is only rough.", "r²SCAN puts the filled d bands of Au too high, so any transitions from them begin too low, in a true metal by some tenths of an eV.", "The lowest plasmon is taken as the first energy at which ε₁ rises through zero with an ε₂ under 2, or under 5 if that zero is sharp. The strongest peak of energy loss can lie far higher. Over 8 eV ε₁ often grazes zero, so the plasmon can be many eV wide, and another zero could have counted. Its energy hasn't been tested against measurement."], "structure": {"cell": {"a": 4.934, "b": 8.571, "c": 4.974, "beta": 106.11}, "sites": [["Ta", "2a", 0, 0, 0], ["Pd", "2d", 0, 0.5, 0.5], ["Au", "4g", 0, 0.3338, 0], ["Au", "4h", 0, 0.1613, 0.5]], "relaxed_in": "r²SCAN", "starting_structure": "a calculated one from the Alexandria database"}, "values": {"unscreened_plasma_energy_of_free_electrons_eV": 4.02, "least_unscreened_plasma_energy_over_polarisations_eV": 3.74, "polarisation_of_plasmon_and_onset": "in the direction in which the crystal conducts best", "lowest_plasmon_eV": 22.21, "interband_onset_eV": null, "reflectance_percent": {"450 nm": 53, "550 nm": 48, "633 nm": 52, "650 nm": 53}, "permittivity_at_633_nm": {"ε1": 3.1, "ε2": 20}, "dip_in_reflectance": {"wavelength_nm": 550, "reflectance_percent": 48}, "interband_ε2": {"0.5 eV": 48, "0.75 eV": 33, "1 eV": 25, "1.25 eV": 23, "1.5 eV": 25, "2 eV": 19, "3 eV": 17, "5 eV": 11}, "colour_CIELAB": {"L*": 76, "a*": 3, "b*": -4, "C*": 5}, "sunlight_absorbed_by_an_opaque_piece_percent": 45, "daylight_through_a_10_nm_film_percent": 23, "width_of_hyperbolic_range_eV": 0.0, "absorption_of_a_small_sphere_in_water_um2_per_um3": {"400 to 700 nm": 12, "700 to 1350 nm": 4.9}, "mean_interband_ε2_from_800_to_2500_nm": 29}, "ground_state": {"method": "r²SCAN", "program": "dft", "energy_above_hull_meV_per_atom": 78, "magnetic_order": "none"}, "notes_on_the_results": {"notes": ["The free electrons' plasma energy is 4.02 eV (4.5 at 37° from a, 3.8 at 21° from c and 3.7 along b). The plasmon is given for light polarised in the direction in which the crystal conducts best. That polarisation's ε₁ first rises through zero at 1.18 eV, but with an ε₂ of 25 that is too damped to count as a plasmon. The lowest zero that is sharp, or has little loss, is the plasmon at 22.21 eV.", "Up to 8 eV, the mean ε₂ of the transitions between bands has a local peak of 13 at 4.8 eV. For light polarised in the direction in which the crystal conducts best, the ε₂ of the transitions between bands is already over 1 at 0.3 eV, the lowest energy that is looked at, so no onset is given. A clear window, in which it stays under 1 just above the plasmon, is looked for only where the plasmon lies under 5 eV.", "The absorption of a small sphere of it in water has no strong, clear peak between 0.5 and 5 eV, but rises to 48 μm² per μm³ by 5 eV. The sphere's plasmon needs ε₁ near −3.5 and a small ε₂.", "From 2.78 eV to 4.85 eV, ε₁ is negative for one polarisation and positive for another, and that is the widest of several such stretches. But to count as hyperbolic it has to be larger in size than ε₂ in both, and no such range is 0.05 eV wide. Within that stretch it comes nearest at 4.27 eV, where ε is −2.5 + 10i at 27° from c and 2.8 + 11i along b."]}, "run_times": {"this_property": ["r²SCAN single point with independent-particle optics (6 atoms, 600 k-points, 96 bands, k·p interpolation between the k-points): 2.0 min on 4 vCPUs (Intel Xeon)."]}}